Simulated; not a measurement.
{"formula": "Y6ZnIn2", "space_group": "P-62m", "property": "a calculation that gave no result", "of": {"calculation": "magnetocrystalline anisotropy", "settings": {"functional": "r2SCAN", "self-consistent": false}}, "method": {"name": "magnetocrystalline anisotropy, for the crystal as relaxed in r²SCAN", "program": "dft"}, "notes": ["The remaining notes are on the crystal's structure and ground state.", "r²SCAN can give a metal moments that are too large, or that the real one lacks, and can choose the wrong order."], "structure": {"cell": {"a": 8.682, "c": 3.936}, "sites": [["Y", "3f", 0.4017, 0, 0], ["Y", "3g", 0.7483, 0, 0.5], ["Zn", "1a", 0, 0, 0], ["In", "2d", "1/3", "2/3", 0.5]], "relaxed_in": "r²SCAN", "starting_structure": "a calculated one from the Alexandria database"}, "ground_state": {"method": "r²SCAN", "program": "dft", "energy_above_hull_meV_per_atom": 0, "magnetic_order": "ferromagnetic"}, "notes_on_the_results": {"notes": ["The anisotropy is not settled, since the spins' response to spin–orbit coupling could not be solved."]}, "run_times": {"this_calculation": ["r²SCAN single point with force-theorem magnetic anisotropy, stopped by an error (9 atoms, 250 k-points, spin-polarised): 52 s on 16 vCPUs (AMD EPYC)."]}}